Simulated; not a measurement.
{"formula": "Hf3Zr2Rh3", "space_group": "Immm", "property": "electric field gradients and quadrupole couplings", "method": {"name": "r²SCAN", "program": "dft", "known_error": "In our tests on 74 crystals, 83 quadrupole couplings of various elements lay typically 10% from the measured ones, and within 25% four times in five, though small ones can be far off."}, "notes": ["The gradients are for atoms at rest. Vzz is the tensor's principal value of largest size. A coupling is the size of eQVzz/h, for the isotope's tabulated quadrupole moment Q (Stone, IAEA, INDC(NDS)-0833, 2021). A site's number counts its element's sites in the structure's order.", "Spin–orbit coupling is left out, which can move the gradients at and beside Hf. In our tests it moved some heavy elements' by next to nothing, and Bi's in Bi₂Se₃ by over half."], "caution": "Some of these results are doubtful; see the notes after them.", "values": {"sites": {"Hf1": {"Vzz_1e21_V_per_m2": -5.58, "asymmetry": 0.82, "Vzz_axis": "along a", "isotope": "177Hf", "quadrupole_coupling_size_MHz": 455, "highest_NQR_line_MHz": 90.4}, "Hf2": {"Vzz_1e21_V_per_m2": 1.48, "asymmetry": 0.06, "Vzz_axis": "along c", "isotope": "177Hf", "quadrupole_coupling_size_MHz": 121, "highest_NQR_line_MHz": 25.8}, "Zr": {"Vzz_1e21_V_per_m2": 8.1, "asymmetry": 0.2, "isotope": "91Zr", "quadrupole_coupling_size_MHz": 34.5, "highest_NQR_line_MHz": 10.3}, "Rh1": {"Vzz_1e21_V_per_m2": 2.43, "asymmetry": 0.95}, "Rh2": {"Vzz_1e21_V_per_m2": 3.22, "asymmetry": 0.31}}}, "structure": {"cell": {"a": 3.438, "b": 4.571, "c": 18.704}, "sites": [["Hf", "2a", 0, 0, 0], ["Hf", "4j", 0.5, 0, 0.382], ["Zr", "4i", 0, 0, 0.2431], ["Rh", "2c", 0.5, 0.5, 0], ["Rh", "4j", 0.5, 0, 0.1164]], "relaxed_in": "r²SCAN", "starting_structure": "a calculated one from the Alexandria database"}, "ground_state": {"method": "r²SCAN", "program": "dft", "energy_above_hull_meV_per_atom": 45, "magnetic_order": "none"}, "notes_on_the_results": {"notes": ["At Hf2, a coarser mesh of k-points changes the gradient by 8%.", "At Zr, Rh1 and Rh2, a coarser mesh of k-points may change the gradient by up to a quarter, or by 0.04 × 10²¹ V/m² where it is small.", "Where the asymmetry is near 1, Vzz's sign and axis say little."]}, "run_times": {"this_property": ["r²SCAN single point with electric field gradients, 2 runs (8 atoms): 23 s (1,280 k-points) and 32 s (3,125 k-points) on 16 vCPUs (AMD EPYC)."]}}